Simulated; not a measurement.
{"formula": "CaAgCoCl5", "space_group": "C2/c", "property": "orbital make-up of the electronic states", "method": {"name": "r²SCAN+U+rVV10 (U = 2.3 eV on Co), with Löwdin's projections of the states", "program": "our DFT code", "known_error": "In our tests on eleven compounds of Cr to Ni, VASP's U, which acts on other orbitals than our DFT code's, gave the d states 1 to 9 points more of the valence edge, in one made the lowest empty state another band's, and moved the d states' centre up by up to 0.4 eV and the anion's p down by up to 0.6 in the five where those were compared, while another choice of orbitals often changes a share by 10 to 60% of itself."}, "notes": ["Our DFT code projects the states on free atoms' orbitals, made orthogonal by Löwdin's method, and our own script averages over energy, so counts and shares are approximate.", "A shell's centre is the mean energy of the middle 80% of its filled states, over all its element's atoms, and its marks are the means around their 10% and 90% points. Its count includes its share of the bonds, so a formally empty shell has one too.", "Energies are from the valence-band top, and states are counted down to −12 eV, or −17 for Cl 3p. A shell may have gaps between its marks, so its centre is a mean and needn't be a level. Weight in a distant band can pull a mark far out, and the centre too.", "The U lowers the filled states of the shell that it acts on and raises the empty ones, so these figures depend on its size.", "The shares of the highest filled and the lowest empty state are means over any states that are degenerate with them. Those within 0.3 eV can differ, since a flatter band nearby can outweigh that state.", "The rest of the states lies in shells that aren't named, such as most elements' outer s, or in no orbital, as between the atoms. Most metals' empty p shells aren't projected on, so their neighbours' counts and shares take in part of that weight.", "The empty d shell of Ca is projected on for the shares, and not for the counts.", "The d shell of Ca is wide enough to take in part of the neighbours' states, so its weight in the filled states can be too high.", "The remaining notes are on the crystal's structure and ground state.", "In our tests on five chlorides and bromides, the gap in r²SCAN with a U was up to 1.5 eV too narrow.", "r²SCAN+U+rVV10 can choose the wrong magnetic order, or give one to a crystal that really has none."], "caution": "The crystal's structure or ground state is in some doubt; see the notes after the results.", "structure": {"cell": {"a": 8.772, "b": 10.91, "c": 9.489, "beta": 114.97}, "sites": [["Ag", "4e", 0, 0.3507, 0.25], ["Ca", "4a", 0, 0, 0], ["Co", "4e", 0, 0.6711, 0.25], ["Cl", "4e", 0, 0.1151, 0.25], ["Cl", "8f", 0.1442, 0.2078, 0.6559], ["Cl", "8f", 0.1655, 0.4592, 0.9418]], "relaxed_in": "r²SCAN+U+rVV10 (U = 2.3 eV on Co)", "starting_structure": "a calculated one from the Alexandria database"}, "values": {"filled_shells": {"Ag 4d": {"electrons_per_atom": 9.9, "centre_eV": -1.31, "lower_mark_eV": -2.8, "upper_mark_eV": -0.3}, "Co 3d": {"electrons_per_atom": 7.2, "centre_eV": -3.14, "lower_mark_eV": -5.0, "upper_mark_eV": -0.7}, "Cl 3p": {"electrons_per_atom": 5.7, "centre_eV": -2.22, "lower_mark_eV": -3.8, "upper_mark_eV": -0.7}}, "shares_within_0.3_eV_of_the_valence_band_top_percent": {"Cl 3p": 46, "Ag 4d": 46, "Co 3d": 5, "Ca 3d": 1, "the rest": 2}, "shares_within_0.3_eV_of_the_conduction_band_bottom_percent": {"Co 3d": 84, "Cl 3p": 9, "Ca 3d": 1, "the rest": 6}, "shares_of_the_highest_filled_state_percent": {"Cl 3p": 51, "Ag 4d": 42, "Co 3d": 4, "the rest": 2}, "shares_of_the_lowest_empty_state_percent": {"Co 3d": 81, "Cl 3p": 8, "Ca 3d": 1, "the rest": 9}}, "ground_state": {"method": "r²SCAN+U+rVV10", "program": "our DFT code", "energy_above_hull_meV_per_atom": 81, "magnetic_order": "antiferromagnetic", "kind_of_order_is_decided_in_this_method": false}, "notes_on_the_results": {"notes": ["The remaining notes are on the crystal's structure and ground state.", "The magnetic order is undecided, since the lowest states are too close to rank with confidence.", "The gap depends on the order: in r²SCAN+U+rVV10 and on the same k-points, another state, with a net moment of 3.0 μB per formula unit, has a gap that is 0.06 eV narrower.", "The electrons with a U may settle in several states, and this is the lowest that a search found in this cell."]}, "run_times": {"this_property": ["Our DFT code, r²SCAN+U+rVV10 single point with density of states, 2 runs (32 atoms, 36 k-points, 245-point k-mesh for the density of states, spin-polarised): 5.0 to 8.5 min each on 16 vCPUs (Intel Xeon).", "Of these, the runs added for the analysis of the shells (methods run: r²SCAN+U+rVV10) used 2.3 vCPU-hours.", "Of these, the runs added for the analysis of the band edges (methods run: r²SCAN+U+rVV10) used 79 vCPU-minutes.", "A calculation may also rest on runs that weren't added for it."]}}